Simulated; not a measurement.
{"formula": "Ru4RhGa5", "space_group": "P4/mmm", "property": "magnetic moments under pressure", "method": {"name": "r²SCAN, from cells of slightly less and more volume with the shape and atoms relaxed, at 0 K", "program": "dft", "known_error": "In our tests of r²SCAN on three strongly magnetic metals, the net moment's fall with pressure was within 12% of the measured one in two of them, but three times too small in YFe₂, and in 29 crystals whose d ln m/d ln V was 1 or more, another meta-GGA found no magnetic order in half, and typically differed by a factor of two in the rest."}, "caution": "The crystal's structure or ground state is in some doubt; see the notes after the results.", "values": {"log_moment_slope_with_log_volume": 14.6, "hydrostatic_bulk_modulus_GPa": 222}, "structure": {"cell": {"a": 2.999, "c": 14.985}, "sites": [["Ru", "2g", 0, 0, 0.1997], ["Ru", "2g", 0, 0, 0.4001], ["Rh", "1a", 0, 0, 0], ["Ga", "1d", 0.5, 0.5, 0.5], ["Ga", "2h", 0.5, 0.5, 0.1024], ["Ga", "2h", 0.5, 0.5, 0.3003]], "relaxed_in": "r²SCAN", "starting_structure": "a calculated one from the Alexandria database"}, "ground_state": {"method": "r²SCAN", "program": "dft", "energy_above_hull_meV_per_atom": 8, "magnetic_order": "ferromagnetic", "kind_of_order_is_decided_in_this_method": false}, "notes_on_the_results": {"notes": ["With 2% less and more volume (steps of 0.02 in ln V), and the shape and atoms relaxed, in the same magnetic order, the pressure changes by +4.65 and −4.21 GPa, which is a bulk modulus of 222 GPa. Each 1% of volume changes a by 0.34% and c by 0.33%.", "The integral of the spin density's size, which is 0.05 μB per atom, changes by −32.21% when squeezed and by +26.37% when stretched, so d ln m/d ln V is 14.65. The net moment changes by −0.137 and +0.110 μB per formula unit.", "The remaining notes are on the crystal's structure and ground state.", "The magnetic order is undecided, since the lowest states are too close to rank with confidence. DFT often gives a metal weak moments that the real one lacks, so this one's may not be real."]}, "run_times": {"this_property": ["r²SCAN relaxation in a fixed cell, 5 runs (10 atoms, 676 k-points, spin-polarised): from 21 s (1 step) to 50 s (3 steps) on 16 vCPUs (Intel Xeon), summing to 2.8 min."]}}